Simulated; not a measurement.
{"formula": "Ag2PbNpI8", "space_group": "P-1", "property": "magnetic ground state among collinear orders", "method": {"name": "r²SCAN+U (U = 1 eV on Np)", "program": "dft", "known_error": "Our tests don't give its error for the magnetic order of a compound of Np or Pu, and it can choose the wrong order, or give one to a crystal that really has none."}, "notes": ["The moments are spins alone, and a site's is that within a sphere whose radius is about 0.4 of its atom's shortest bond.", "A label such as I1 counts that element's sites, in the structure's order.", "The values with spin–orbit coupling rest on a further run, with no atom moved and the spins started along c. All the others leave it out. A small change in an actinide's spin doesn't show that the coupling matters little.", "The moments on neptunium are the spins alone, without the orbital moment, which opposes the spin and is usually as large or larger. The real moments on neptunium, and their order, may be quite different, or they may vanish."], "caution": "Some of these results are doubtful; see the notes after them.", "values": {"magnetic_order": "antiferromagnetic", "kind_of_order_is_decided_in_this_method": true, "net_moment_μB_per_formula_unit": 0.0, "site_moments_μB": {"Np": [3.22, -3.22], "I1": [0.03, -0.03], "I2": [0.05, -0.05], "I3": [0.06, -0.06]}, "with_spin_orbit": {"sizes_of_spin_moments_μB": {"Np": 3.06}}, "without_it_on_the_same_k_points": {"sizes_of_spin_moments_μB": {"Np": 3.22}}, "list_of_orders": [{"order": "the ground state's order (spins opposed in all of the Np–Np pairs at 7.56 Å, all at 7.76 Å and none at 9.25 Å)", "energy_meV_per_magnetic_atom": -1.1}, {"order": "spins opposed in all of the Np–Np pairs at 7.56 Å, all at 7.76 Å and all at 9.25 Å", "energy_meV_per_magnetic_atom": -1.1}, {"order": "spins opposed in all of the Np–Np pairs at 7.56 Å, none at 7.76 Å and none at 9.25 Å", "energy_meV_per_magnetic_atom": -1.0}, {"order": "spins opposed in all of the Np–Np pairs at 7.56 Å, none at 7.76 Å and all at 9.25 Å", "energy_meV_per_magnetic_atom": -1.0}, {"order": "parallel spins", "energy_meV_per_magnetic_atom": 0}]}, "structure": {"cell": {"a": 7.56, "b": 7.758, "c": 9.25, "alpha": 71.11, "beta": 89.86, "gamma": 79.89}, "sites": [["Ag", "2i", 0.4726, 0.3561, 0.1574], ["Pb", "1a", 0, 0, 0], ["Np", "1b", 0, 0, 0.5], ["I", "2i", 0.1056, 0.2571, 0.1957], ["I", "2i", 0.1267, 0.2314, 0.6698], ["I", "2i", 0.3644, 0.7615, 0.5448], ["I", "2i", 0.397, 0.7522, 0.0877]], "relaxed_in": "r²SCAN+U (U = 1 eV on Np)", "starting_structure": "a calculated one from the Alexandria database"}, "ground_state": {"method": "r²SCAN+U", "program": "dft", "energy_above_hull_meV_per_atom": 34}, "notes_on_the_results": {"notes": ["By their coarse meshes of k-points, the list's energies can be several meV off.", "Spins are opposed in all of the Np–Np pairs at 7.56 Å and in all at 7.76 Å. The spins form alternating (110) layers, 5.7 Å apart. With its spins parallel, the net moment is 3.00 μB per formula unit, which counts the spin outside the spheres too. The spins lie 7.6 Å or more apart and hardly couple, so they would be paramagnetic at all but the lowest temperatures.", "This is the lowest state found from eight collinear starts. The list's distances and energies, per Np, are from rougher runs with fewer k-points, on the structure relaxed from parallel spins. With the full k-points, and relaxed only where that promised a gain, this state lies 1.1 meV per Np below parallel spins. Relaxing this order promised next to no gain, so its structure is the one to which the parallel start relaxed. The list leaves out further states, from −0.5 up.", "The electrons with a U may settle in several states, and this is the lowest that a search found in this cell.", "The ground state's band edges weren't searched for again with spin–orbit coupling, so its gap with that may be too wide."]}}